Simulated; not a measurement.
{"material": "amorphous SiO₂/largely crystalline HfO₂ with an oxide layer of 75% Al and 25% Sr", "family": "dipole layers between amorphous silica and largely crystalline hafnia", "design": {"dopant": "Al", "codopant": "Sr", "share": 25}, "added_cations_1e14_per_cm2": {"Al": 5.44, "Sr": 1.81}, "method": "Learned potentials made this structure. NEP89 quenched the two films, and PET-MAD relaxed them, and then, with every mass set to 25 u, melted the middle of the stack at 5000 K, held it at 3200 K for 4.5 ps, cooled it to 1400 K in 9 ps and then to 100 K, and relaxed it. r²SCAN at 500 eV (PAW, Γ point, dipole correction) then relaxed it for up to 12 steps, towards 0.12 eV/Å. Atoms tagged 0 stayed where the potentials put them, and those tagged 2 moved as one body. The undoped stacks' and crystalline oxides' values were calculated beforehand in the DFT code, with the same PAW files. A threshold shift is the vacuum step of a blank, which is the same stack with a layer of HfO₂, less this stack's.", "check_against_measurements": "This method missed its check: for six elements, differences between mean shifts were 0.32 V off, where 0.25 was allowed and predicting no change gives 0.44. That supports a large change's direction, and not its size. The other quantities are unchecked. Measured with Al alone, in other stacks: +40 mV for each 10¹⁴/cm² (Suarez-Segovia et al., IEEE Electron Device Letters), and +0.12 V for 0.56 nm of its oxide (Zheng et al., IEEE Transactions on Electron Devices, 2022). Measured with Sr alone, in other stacks: the most negative of five caps of unknown dose (Kirsch et al., Applied Physics Letters, 2008), whose shifts were 0.25 to 0.6 V in size (Sivasubramani et al., VLSI Symposium 2007).", "limits": "There is no silicon channel, gate metal or fixed charge, and the layer was put at the interface by hand. The potentials have no explicit long-range electrostatics. PET-MAD's energies favour large dipoles more than r²SCAN's do, so it probably exaggerates differences between layers. The slab's free faces can set its gap. The melt's height is fixed by an assumed volume for each oxide, which the added thickness mostly repeats.", "note": "This is one small glass. Its step scatters from glass to glass by 0.6 to 1.2 V, depending on the layer, so only the mean of many is a prediction. A state's shares are as the DFT code divides it among the atoms, and another division would give other shares.", "zero_of_the_shifts": "The blank only adds HfO₂ to HfO₂, which should shift nothing, yet its vacuum step lies 0.26 ± 0.05 V from that of the stack with no layer, for an unknown cause. So the zero of these shifts is unsure by about that much, and those from the blank were mostly more negative than the measured ones. This layer's mean shift is negative from the blank and positive from the stack with no layer, so the calculation doesn't show which way it moves a threshold.", "threshold_shift_of_all_cells_V": {"mean": -0.218, "standard_error": 0.081, "cells": 128, "mean_from_the_stack_with_no_layer": 0.046}, "r2SCAN": {"vacuum_step_hafnia_less_silica_eV": -0.81, "slab_gap_eV": 4.088, "highest_filled_state_shares": {"O": 0.94, "Si": 0.03, "Hf": 0.0, "Al": 0.02, "Sr": 0.0}, "lowest_empty_state_shares": {"O": 0.38, "Si": 0.0, "Hf": 0.61, "Al": 0.0, "Sr": 0.0}, "threshold_shift_V": -0.479, "largest_force_left_eV_per_angstrom": 0.046, "dopants": {"Al": {"effective_coordination_number": 3.92, "oxygen_bond_angstrom": 1.765, "share_of_its_oxygens_on_Si": 0.16, "share_of_its_oxygens_on_Hf": 0.68}, "Sr": {"effective_coordination_number": 4.69, "oxygen_bond_angstrom": 2.58, "share_of_its_oxygens_on_Si": 0.45, "share_of_its_oxygens_on_Hf": 0.45}}, "Si_O_Si_bridges": 45, "oxygens_on_one_Si": 6, "O_O_bonds": 0}, "structure_from_the_learned_potentials": {"cell_angstrom": [10.5, 10.5, 29.0], "elements": "O O O Si O Si Si Si Si O O O Si O O Si O O Si O Si O O Si O Si O Si O Si O O O O O Si O O Si O Si O O O O O O Si O O O O O O O Si O Si Si Si Si O Si O O O O O Si O O O O Hf O Hf Hf O O O O O O O O O Hf Hf O O O Hf O Hf O O O O Hf O Hf O O O Hf O Hf Hf O O O O Hf Hf Hf O Hf Hf O Hf O O O Hf Hf Hf O O O Hf O Hf O O O O O O O O Hf O O O O Al O Sr O O O Al O O O Al O Al O Al Sr Al O", "tags": "1010011110010111110000110000100011111101010100100001000111101011010101002212212212222111212111222221221121112122122111121111221212211121211112221111111111111111111", "positions_angstrom": [[3.056, 5.144, 10.264], [8.64, 5.703, 7.771], [1.768, 9.689, 9.393], [5.654, 4.928, 6.962], [6.681, 10.021, 9.071], [6.266, 1.087, 9.352], [10.256, 6.058, 13.48], [3.31, 6.265, 11.416], [1.643, 4.815, 9.492], [6.353, 4.644, 8.408], [8.553, 8.902, 7.653], [1.461, 2.482, 12.424], [1.719, 0.686, 8.752], [8.027, 0.246, 12.608], [9.369, 6.226, 12.064], [9.26, 10.187, 11.705], [5.056, 1.027, 10.501], [0.229, 0.295, 12.057], [2.967, 1.622, 6.183], [2.766, 3.223, 5.872], [8.082, 9.222, 9.15], [2.188, 3.916, 8.241], [8.003, 7.836, 10.089], [1.556, 1.077, 11.609], [8.873, 7.211, 5.624], [7.969, 4.474, 8.618], [9.904, 9.843, 5.612], [2.728, 4.519, 6.826], [0.177, 4.474, 13.311], [0.227, 0.651, 6.153], [0.451, 7.987, 6.994], [4.494, 1.259, 5.69], [9.298, 2.778, 11.84], [9.049, 10.192, 10.077], [8.315, 4.427, 10.155], [2.731, 8.415, 9.57], [1.559, 1.592, 10.064], [7.069, 7.54, 12.562], [8.563, 2.838, 6.23], [2.978, 0.298, 11.887], [8.208, 5.837, 6.2], [7.381, 1.984, 10.085], [2.876, 1.287, 7.777], [6.658, 3.628, 12.07], [8.455, 3.114, 7.844], [5.592, 3.574, 6.096], [3.189, 5.549, 12.844], [9.53, 8.482, 6.44], [0.432, 0.506, 7.769], [6.58, 5.996, 6.153], [1.726, 0.815, 5.491], [2.356, 7.51, 10.879], [4.114, 5.325, 7.087], [0.811, 6.047, 8.78], [7.326, 1.817, 5.815], [8.438, 7.482, 11.651], [5.329, 9.465, 12.255], [4.323, 10.23, 11.135], [5.475, 7.72, 12.608], [1.43, 6.865, 7.528], [7.834, 3.195, 11.142], [1.761, 5.754, 6.377], [0.233, 3.54, 12.008], [0.656, 4.198, 10.592], [8.563, 4.352, 5.545], [4.821, 6.906, 11.375], [5.712, 1.647, 7.929], [4.131, 9.148, 9.963], [5.797, 2.002, 6.358], [9.41, 8.658, 12.158], [2.737, 7.598, 8.158], [9.898, 2.016, 5.849], [8.213, 3.067, 21.696], [9.687, 10.066, 23.08], [6.676, 9.891, 17.786], [9.689, 3.066, 23.08], [1.85, 8.316, 21.977], [6.898, 8.381, 19.863], [0.483, 4.814, 23.448], [2.963, 6.566, 21.692], [2.069, 6.558, 18.064], [5.684, 6.568, 21.499], [8.542, 1.318, 23.509], [3.29, 4.816, 23.507], [8.211, 6.57, 21.696], [1.588, 3.068, 17.578], [0.219, 2.93, 19.185], [0.194, 10.135, 19.406], [0.482, 8.317, 23.451], [5.021, 7.842, 17.374], [5.682, 10.067, 21.499], [5.473, 9.914, 19.419], [4.312, 8.185, 19.753], [0.395, 6.613, 19.264], [0.436, 3.066, 21.492], [5.731, 1.316, 23.456], [2.965, 3.067, 21.692], [8.542, 8.319, 23.509], [4.436, 3.065, 23.082], [1.532, 1.288, 19.67], [7.1, 1.318, 21.984], [3.289, 1.317, 23.506], [9.631, 2.42, 17.487], [3.88, 2.768, 18.548], [7.101, 4.817, 21.982], [7.801, 8.169, 16.215], [2.997, 8.391, 18.144], [8.298, 8.337, 18.266], [0.434, 10.065, 21.493], [1.475, 9.82, 17.748], [0.434, 6.567, 21.494], [8.543, 4.819, 23.508], [5.655, 6.699, 19.309], [7.098, 8.318, 21.986], [1.852, 4.815, 21.977], [2.592, 8.317, 15.927], [2.919, 6.668, 14.698], [8.048, 1.354, 18.053], [1.597, 4.716, 19.741], [4.434, 10.066, 23.083], [9.245, 10.127, 17.929], [3.861, 10.345, 18.386], [9.623, 4.838, 19.091], [2.819, 4.623, 17.93], [1.851, 1.317, 21.976], [9.687, 6.567, 23.08], [7.345, 6.425, 18.156], [5.731, 4.816, 23.453], [7.124, 3.338, 18.102], [4.434, 6.565, 23.083], [5.686, 3.066, 21.498], [2.765, 1.321, 17.396], [4.538, 5.114, 18.909], [9.432, 1.366, 19.76], [3.289, 8.316, 23.505], [1.668, 0.784, 15.709], [0.482, 1.317, 23.448], [6.464, 1.308, 19.684], [10.287, 9.186, 15.315], [6.811, 4.88, 19.985], [5.564, 3.235, 19.395], [2.962, 10.067, 21.693], [8.211, 10.068, 21.696], [5.73, 8.316, 23.458], [6.019, 9.863, 14.982], [7.959, 4.838, 18.597], [4.717, 7.472, 13.982], [4.508, 3.245, 12.711], [9.645, 8.263, 19.762], [3.126, 5.218, 15.981], [1.644, 8.365, 19.825], [9.44, 7.71, 15.763], [4.348, 1.552, 16.272], [5.691, 1.506, 13.756], [7.447, 1.418, 16.109], [6.18, 8.783, 16.36], [1.135, 6.86, 13.796], [1.333, 9.578, 15.949], [9.298, 6.344, 14.717], [6.457, 0.009, 13.354], [9.794, 1.318, 15.217], [5.817, 1.152, 15.499], [9.931, 7.254, 17.464]]}, "structure_after_r2SCAN": {"cell_angstrom": [10.5, 10.5, 29.0], "elements": "O O O Si O Si Si Si Si O O O Si O O Si O O Si O Si O O Si O Si O Si O Si O O O O O Si O O Si O Si O O O O O O Si O O O O O O O Si O Si Si Si Si O Si O O O O O Si O O O O Hf O Hf Hf O O O O O O O O O Hf Hf O O O Hf O Hf O O O O Hf O Hf O O O Hf O Hf Hf O O O O Hf Hf Hf O Hf Hf O Hf O O O Hf Hf Hf O O O Hf O Hf O O O O O O O O Hf O O O O Al O Sr O O O Al O O O Al O Al O Al Sr Al O", "tags": "1010011110010111110000110000100011111101010100100001000111101011010101002212212212222111212111222221221121112122122111121111221212211121211112221111111111111111111", "positions_angstrom": [[3.062, 5.19, 10.192], [8.64, 5.703, 7.771], [1.732, 9.687, 9.38], [5.654, 4.928, 6.962], [6.681, 10.021, 9.071], [6.259, 1.102, 9.354], [10.261, 6.059, 13.335], [3.364, 6.303, 11.309], [1.648, 4.819, 9.476], [6.353, 4.644, 8.408], [8.553, 8.902, 7.653], [1.437, 2.467, 12.418], [1.719, 0.686, 8.752], [8.108, 0.244, 12.55], [9.45, 6.183, 11.879], [9.326, 10.148, 11.658], [4.997, 1.044, 10.398], [0.276, 0.268, 12.017], [2.967, 1.622, 6.183], [2.766, 3.223, 5.872], [8.082, 9.222, 9.15], [2.188, 3.916, 8.241], [8.014, 7.812, 10.012], [1.604, 1.072, 11.604], [8.873, 7.211, 5.624], [7.969, 4.474, 8.618], [9.904, 9.843, 5.612], [2.728, 4.519, 6.826], [0.167, 4.465, 13.274], [0.227, 0.651, 6.153], [0.451, 7.987, 6.994], [4.494, 1.259, 5.69], [9.298, 2.77, 11.847], [9.074, 10.185, 10.04], [8.313, 4.419, 10.15], [2.728, 8.444, 9.537], [1.586, 1.595, 10.06], [7.13, 7.492, 12.457], [8.563, 2.838, 6.23], [2.977, 0.211, 11.845], [8.208, 5.837, 6.2], [7.319, 2.018, 10.159], [2.876, 1.287, 7.777], [6.77, 3.807, 12.208], [8.455, 3.114, 7.844], [5.592, 3.574, 6.096], [3.227, 5.67, 12.764], [9.53, 8.482, 6.44], [0.432, 0.506, 7.769], [6.58, 5.996, 6.153], [1.726, 0.815, 5.491], [2.395, 7.561, 10.865], [4.114, 5.325, 7.087], [0.811, 6.047, 8.78], [7.326, 1.817, 5.815], [8.49, 7.435, 11.542], [5.422, 9.452, 12.034], [4.318, 10.25, 11.035], [5.553, 7.747, 12.431], [1.43, 6.865, 7.528], [7.81, 3.244, 11.193], [1.761, 5.754, 6.377], [0.246, 3.524, 11.968], [0.669, 4.18, 10.565], [8.563, 4.352, 5.545], [4.887, 6.906, 11.226], [5.712, 1.647, 7.929], [4.132, 9.179, 9.849], [5.797, 2.002, 6.358], [9.454, 8.609, 12.065], [2.737, 7.598, 8.158], [9.898, 2.016, 5.849], [8.069, 3.389, 21.206], [9.543, 10.388, 22.59], [6.458, 10.008, 17.292], [9.544, 3.388, 22.59], [1.705, 8.638, 21.487], [6.751, 8.687, 19.392], [0.338, 5.136, 22.958], [2.818, 6.888, 21.202], [1.93, 6.835, 17.539], [5.539, 6.89, 21.008], [8.397, 1.639, 23.019], [3.146, 5.138, 23.016], [8.067, 6.891, 21.206], [1.483, 3.358, 17.12], [0.099, 3.248, 18.709], [0.056, 10.447, 18.923], [0.338, 8.639, 22.961], [4.798, 7.893, 16.878], [5.538, 10.388, 21.009], [5.33, 10.236, 18.929], [4.186, 8.532, 19.235], [0.256, 6.922, 18.776], [0.292, 3.387, 21.002], [5.587, 1.638, 22.965], [2.821, 3.388, 21.202], [8.398, 8.64, 23.019], [4.292, 3.387, 22.592], [1.41, 1.596, 19.192], [6.956, 1.639, 21.494], [3.145, 1.639, 23.016], [9.498, 2.774, 16.99], [3.811, 3.042, 18.015], [6.957, 5.139, 21.492], [7.672, 8.37, 15.728], [2.84, 8.692, 17.667], [8.156, 8.651, 17.8], [0.289, 10.387, 21.003], [1.319, 10.13, 17.267], [0.29, 6.889, 21.004], [8.399, 5.141, 23.018], [5.507, 6.995, 18.83], [6.954, 8.64, 21.496], [1.708, 5.136, 21.487], [2.495, 8.659, 15.486], [2.922, 6.887, 14.494], [7.958, 1.702, 17.58], [1.454, 5.024, 19.273], [4.289, 10.388, 22.593], [9.076, 10.442, 17.468], [3.771, 10.64, 17.761], [9.494, 5.147, 18.611], [2.722, 4.889, 17.554], [1.706, 1.639, 21.486], [9.543, 6.889, 22.59], [7.195, 6.736, 17.681], [5.587, 5.138, 22.963], [6.991, 3.674, 17.588], [4.29, 6.887, 22.593], [5.542, 3.387, 21.008], [2.65, 1.634, 16.846], [4.37, 5.38, 18.617], [9.314, 1.701, 19.271], [3.145, 8.638, 23.014], [1.518, 1.071, 15.215], [0.338, 1.639, 22.958], [6.355, 1.611, 19.167], [10.163, 9.387, 14.851], [6.709, 5.186, 19.489], [5.462, 3.546, 18.915], [2.817, 10.388, 21.203], [8.066, 10.389, 21.206], [5.586, 8.638, 22.968], [5.81, 9.995, 14.655], [7.838, 5.16, 18.096], [4.802, 7.556, 13.828], [4.745, 3.736, 13.471], [9.507, 8.585, 19.293], [3.248, 5.349, 15.628], [1.511, 8.668, 19.325], [9.322, 7.928, 15.326], [4.204, 1.986, 15.634], [5.67, 1.57, 13.358], [7.291, 1.623, 15.68], [5.994, 8.814, 15.913], [1.113, 6.891, 13.645], [1.177, 9.867, 15.472], [9.226, 6.42, 14.48], [6.464, 0.083, 13.092], [9.638, 1.722, 14.664], [5.671, 1.244, 15.117], [9.807, 7.547, 17.032]]}, "run_times": ["melt and quench of 2 cells with the learned potential PET-MAD, 64 runs (163 atoms): 3,071 to 5,896 s each on 4 vCPUs (AMD EPYC, Intel Xeon).", "r²SCAN relaxation, 128 runs (163 atoms): 116 to 960 s each on 16 vCPUs (AMD EPYC, Intel Xeon).", "HSE06 single point, 4 runs (163 atoms): 497 to 855 s each on 16 vCPUs (AMD EPYC, Intel Xeon)."]}